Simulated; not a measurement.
{"step": "AlCl2* → AlCl* + Cl*", "face": "Mo(110)", "about": "Part of a network of reactions for the thermal atomic layer deposition of Mo on itself. The slab was cut from the crystal at rev-vdW-DF2's lattice (a = 3.149 Å), and is 6.7 Å thick, with its lowest 50% of atoms held. In rev-vdW-DF2's tests of this slab with Cl, CO and an adatom, a finer k-mesh than the energies' moved an energy of adsorption by up to 0.03 eV (1.5%), a wider cell (where the site was the same) by 0.02 eV (0.8%), and more held layers by 0.02 eV (0.9%), where the percentages are of those energies' mean size. ", "method": "Plane-wave PAW DFT in our DFT code. rev-vdW-DF2 made the structures and vibrations, from starts that learned potentials proposed, and r²SCAN+rVV10, optB88-vdW and RPBE are single points on those structures. optB88-vdW is close kin to rev-vdW-DF2, so their agreement shows little, and RPBE has no dispersion, so it binds large fragments too weakly. A star marks what is adsorbed. Each fragment is alone in its cell on a clean face, where a film that grows is crowded and rough. Energies are electronic, with no zero-point energy unless they say so. The slab is Mo64, with its lowest 32 atoms held, in a cell of 1.12 nm² by 22.5 Å, with a dipole correction. Its k-mesh is 2×2 shifted for structures and 3×3 for energies, which are extrapolated from a Gaussian smearing of 0.2 eV. Each energy had a search for lower electronic states. rev-vdW-DF2's also tested for a magnet, and the other methods have spin only where it found one. Wavenumbers are with the slab held still, so by the reduced mass the stretch of a bond to one of its atoms is too low, by up to about half where that atom is much the lighter. Reactants and products are each at their lowest found, and apart, from runs that aren't among those timed here. Atoms count as bonded within 1.22 times the sum of their covalent radii plus 0.1 Å, and hollows of different stacking aren't told apart.", "search": "The learned potential PET-MAD began 18 scans and 40 guesses with the bonds half made, and refined the lowest, which it also tried at 24 other places. Another learned potential climbed from 32 copies of the lowest tops. DFT tried 3 of the lowest paths, and a lower one may exist. Moves between sites and conformers are taken to be faster than the step. One calculator jumped between all these structures, which is the likely cause of any warning on its trajectory's energy.", "known_errors": ["Against 15 barriers of small molecules on Ru, Rh, Ir and NiAl, derived from measurements (three are those of functionals that match molecular beams, one of them RPBE), the mean absolute error was 0.41 eV (46% of the mean size) in rev-vdW-DF2, 0.50 (55%) in r²SCAN+rVV10, 0.35 (39%) in optB88-vdW and 0.16 (18%) in RPBE. On average rev-vdW-DF2 put the 7 from the gas 0.56 eV (77%) too low, the 5 splittings on the surface 0.29 eV (31%) too low and the 3 recombinations 0.28 eV (22%) too high. In rev-vdW-DF2, 29 differences between them of over 0.2 eV (0.87 on average) were 58% off, and 86% had the right sign. So rev-vdW-DF2 missed our pass mark (0.2 eV and 25%, with differences under 50% off and 85% right in sign). RPBE met it. Trends between faces are barely tested. No measured case had a halogen, a precursor or a large ligand, or was on Mo or a silicide.", "In all 26 whole reactions that were checked against tabulated enthalpies (of metal halides, carbonyls and RuO₄), all four methods put the way from the gaseous precursor to the film too far uphill, by a mean 1.6 to 1.9 eV a molecule (47% to 57% of the mean size). Their spread doesn't show this error, and how it's shared among the steps is unknown.", "A random 162 steps were searched again on PET-MAD alone, about three times as hard and from another seed. In rev-vdW-DF2 its top was over 0.1 eV lower (about 14% of a typical barrier) in 24, and that much higher in 11. Only 10 of the lower ones were converged saddles that lead to the products, and those were at most 0.5 eV lower.", "As a test of the program alone, VASP made r²SCAN+rVV10 single points on the same structures for 1099 steps of smaller fragments without spin. Its barriers differed from our DFT code's by a mean 0.004 eV (0.6% of their mean size), and by at most 0.03."], "outcome": "The top is a saddle that was converged on DFT's forces, with a negative curvature along its mode. DFT relaxations from its two sides gave the structures before and after it. Those could stop at 0.05 eV/Å, so either may be a shelf and no true minimum.", "top_above_the_reactants_eV": {"rev-vdW-DF2": 0.02, "r²SCAN+rVV10": 0.04, "optB88-vdW": 0.02, "RPBE": 0.05, "range": "0.03 eV, of values near zero (0.02 eV without RPBE)"}, "reaction_energy_eV": {"rev-vdW-DF2": -0.66, "r²SCAN+rVV10": -0.74, "optB88-vdW": -0.64, "RPBE": -0.83, "range": "0.19 eV, 26% of their mean size (0.10 eV without RPBE)", "signs": "agree"}, "rates": {"about": "By transition-state theory, at kT/h over the highest in free energy of the top and the two sides, with no tunnelling, diffusion or count of equivalent paths. Where two fragments meet, a constant is per site, and is to be multiplied by both coverages. The adsorbate's atoms vibrate harmonically on a rigid slab, with imaginary modes and those under 50 cm⁻¹ raised to that, which understates the entropy of what is loosely bound.", "°C": [200, 300, 400], "forward": {"rev-vdW-DF2_zero_point_change_to_the_top_eV": -0.01, "rev-vdW-DF2_prefactor_over_the_top_at_300_°C_per_s": "2.5e+12", "log10_rate_constant_per_s": {"rev-vdW-DF2": [12.3, 12.3, 12.3], "r²SCAN+rVV10": [12.1, 12.1, 12.2], "optB88-vdW": [12.3, 12.3, 12.3], "RPBE": [11.9, 12.0, 12.1], "range": [0.4, 0.3, 0.2], "range_without_RPBE": [0.2, 0.2, 0.1]}}, "backward": {"rev-vdW-DF2_zero_point_change_to_the_top_eV": -0.01, "rev-vdW-DF2_prefactor_over_the_top_at_300_°C_per_s": "2.0e+12", "log10_rate_constant_per_s": {"rev-vdW-DF2": [5.2, 6.4, 7.3], "r²SCAN+rVV10": [4.1, 5.6, 6.6], "optB88-vdW": [5.4, 6.6, 7.5], "RPBE": [3.0, 4.7, 5.8], "range": [2.4, 1.9, 1.7], "range_without_RPBE": [1.3, 1.0, 0.9]}}}, "in_rev-vdW-DF2": {"apart": {"AlCl2*": "Al to 3 Mo; Cl to 1 Mo (×2)", "AlCl*": "Al to 4 Mo", "Cl*": "Cl to 3 Mo"}, "along_the_path": {"before": {"eV_against_the_top_on_the_structures_mesh": -0.01, "parting_Al1–Cl2_Å": 2.3, "bonded": "Al to 3 Mo; Cl to 1 Mo (×2)"}, "top": {"eV_against_the_top_on_the_structures_mesh": 0.0, "parting_Al1–Cl2_Å": 2.44, "bonded": "Al to 3 Mo; Cl to 1 Mo (×2)"}, "after": {"eV_against_the_top_on_the_structures_mesh": -0.5, "parting_Al1–Cl2_Å": 3.96, "bonded": "Al to 4 Mo; Cl to 3 Mo; Cl to 1 Mo"}}, "at_the_top": {"bonds_to_the_slab_Å": {"Al1–Mo(s)": [2.55, 2.77, 2.96], "Cl2–Mo(s)": [2.56], "Cl3–Mo(s)": [2.6]}, "own_bonds_Å": {"Al1–Cl2": 2.44, "Al1–Cl3": 2.26}, "bader_charge_e": -0.36, "bader_charges_e": {"Al1": 1.13, "Cl2": -0.73, "Cl3": -0.76}, "work_function_eV": {"clean": 4.84, "with_it": 4.7}, "d_band_centre_of_the_bonded_atoms_when_clean_eV": -0.21, "largest_move_of_a_slab_atom_Å": 0.11, "wavenumbers_cm-1": "21i 66 72 102 140 150 232 252 373", "structure_Å": "Al1 0.00 0.00 2.17; Cl2 -2.12 1.18 2.41; Cl3 -0.75 -2.06 2.71; Mo(s) -0.68 -2.00 0.11; Mo(s) -1.59 0.58 -0.02; Mo(s) 1.21 0.60 0.01"}}, "run_times": ["a search for a fragment's poses with the learned potential PET-MAD (67 atoms): 447 s on 16 vCPUs (Intel Xeon).", "a search for a step's saddles with the learned potential PET-MAD (67 atoms): 339 s on 16 vCPUs (Intel Xeon).", "rev-vdW-DF2 search for a saddle and its ends in our DFT code, with the learned potential PET-MAD choosing the steps, 2 runs (67 atoms): 574 to 609 s each on 16 vCPUs (AMD EPYC).", "rev-vdW-DF2 relaxation of a slab in our DFT code (64 atoms): 29 s on 16 vCPUs (AMD EPYC).", "rev-vdW-DF2 single point on a slab in our DFT code, with a search for lower electronic states, 3 runs (64 to 67 atoms): 19 to 293 s each on 16 vCPUs (AMD EPYC).", "r²SCAN+rVV10 single point on a slab in our DFT code, with a search for lower electronic states, 2 runs (64 to 67 atoms): 123 to 500 s each on 16 vCPUs (AMD EPYC, Intel Xeon).", "optB88-vdW single point on a slab in our DFT code, with a search for lower electronic states, 2 runs (64 to 67 atoms): 37 to 47 s each on 16 vCPUs (AMD EPYC).", "RPBE single point on a slab in our DFT code, with a search for lower electronic states, 2 runs (64 to 67 atoms): 28 to 32 s each on 16 vCPUs (AMD EPYC).", "searches for saddles and their ends with a learned potential, and not DFT (67 atoms): 21 s on one shared H100.", "rev-vdW-DF2 force constants of an adsorbate by finite differences in our DFT code (67 atoms): 240 s on 16 vCPUs (AMD EPYC)."]}